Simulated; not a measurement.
{"formula": "Li5TaO5", "space_group": "C2/m", "property": "dielectric response", "method": {"name": "r²SCAN perturbation theory, at 0 K", "program": "dft", "known_error": "In our tests against measurements, in r²SCAN, electronic permittivities under 5, in transition metals' compounds, were typically 10% off (4 crystals), and static ones from 20 to 40 were 16% off (20, mostly measured at room temperature)."}, "notes": ["The indices and the reflectance, at normal incidence, hold well below the gap and above the vibrations, and the polarisability is by Clausius and Mossotti's relation. A single permittivity is a mean over directions, and the single index and the reflectance follow from the mean electronic permittivity. The principal indices are listed lowest first, and the birefringence is their spread.", "Tensors have x along a and y in the plane of a and b, and a Born tensor is that of the atom at its site's listed position, with a row for each direction of the field. An element's sites are numbered in the structure's order.", "The listed frequencies are harmonic, at Γ and transverse, with each degenerate set given once. Stability away from Γ wasn't calculated.", "The values leave out spin–orbit coupling.", "The remaining notes are on the crystal's structure and ground state.", "In a wide-gap oxide of Ti, V, Nb, Ta, Mo or W, the gap in r²SCAN is typically 0 to 15% below the measured edge of absorption, by our tests."], "caution": "The crystal's structure or ground state is in some doubt; see the notes after the results.", "structure": {"cell": {"a": 9.709, "b": 3.993, "c": 5.794, "beta": 108.63}, "sites": [["Li", "2a", 0, 0, 0], ["Li", "4i", 0.2857, 0, 0.1534], ["Li", "4i", 0.308, 0, 0.6393], ["Ta", "2c", 0, 0, 0.5], ["O", "2d", 0, 0.5, 0.5], ["O", "4i", 0.1459, 0, 0.3265], ["O", "4i", 0.1568, 0, 0.8177]], "relaxed_in": "r²SCAN", "starting_structure": "a calculated one from the Materials Project"}, "values": {"static_permittivity": 20.2, "electronic_permittivity": 3.39, "ionic_permittivity": 16.8, "refractive_index": 1.84, "principal_refractive_indices": [1.806, 1.834, 1.88], "birefringence": 0.074, "reflectance_below_the_gap": 0.088, "electronic_polarisability_Å3_per_formula_unit": 11.3, "static_permittivity_tensor": [[15.2, 0, 0.1], [0, 33.6, 0], [0.1, 0, 11.9]], "electronic_permittivity_tensor": [[3.34, 0, 0.04], [0, 3.54, 0], [0.04, 0, 3.28]], "born_charges_e": [{"site": "Li1", "mean": 1.0, "tensor": [[0.88, 0, -0.23], [0, 0.68, 0], [-0.18, 0, 1.43]]}, {"site": "Li2", "mean": 1.1, "tensor": [[1.05, 0, 0.07], [0, 1.01, 0], [0.1, 0, 1.23]]}, {"site": "Li3", "mean": 0.96, "tensor": [[1.19, 0, 0.04], [0, 1.02, 0], [-0.03, 0, 0.67]]}, {"site": "Ta", "mean": 6.24, "tensor": [[5.84, 0, 0.19], [0, 7.42, 0], [0.19, 0, 5.47]]}, {"site": "O1", "mean": -2.67, "tensor": [[-1.44, 0, -0.09], [0, -5.51, 0], [-0.07, 0, -1.07]]}, {"site": "O2", "mean": -2.12, "tensor": [[-2.89, 0, 0.67], [0, -1.66, 0], [0.61, 0, -1.81]]}, {"site": "O3", "mean": -2.23, "tensor": [[-2.0, 0, -0.72], [0, -1.67, 0], [-0.66, 0, -3.01]]}], "infrared_active_frequencies_cm-1": [113, 175, 226, 253, 266, 266, 306, 316, 345, 346, 395, 459, 477, 487, 529, 539, 604, 621], "permittivity_that_each_adds": [7.17, 0.26, 1.18, 0.97, 0.05, 1.48, 0.58, 0.0, 0.39, 2.23, 0.08, 0.64, 0.09, 0.16, 0.35, 0.52, 0.47, 0.21], "other_optical_frequencies_cm-1": [240, 334, 336, 371, 399, 402, 426, 452, 487, 516, 604, 755], "highest_polar_longitudinal_frequency_cm-1": 828}, "ground_state": {"method": "r²SCAN", "program": "dft", "energy_above_hull_meV_per_atom": 4, "magnetic_order": "none"}, "notes_on_the_results": {"notes": ["Of the 16.8 that the ions add to the mean permittivity, 7.17 comes from the vibration at 113 cm⁻¹ (kinetic energy 42% O, 38% Ta and 20% Li), 2.23 from that at 346 cm⁻¹ (70% Li and 30% O) and 1.48 from that at 266 cm⁻¹ (70% O and 23% Li). The polar vibrations' mean frequency, weighted by what each adds and taken over inverse squares, is 159 cm⁻¹.", "The lowest optical vibration's kinetic energy is 42% O, 38% Ta and 20% Li, and the highest one's 98% O.", "The structure's symmetry forbids piezoelectricity.", "The remaining notes are on the crystal's structure and ground state.", "Learned potentials relaxed some other structures of this formula and put them higher, and DFT didn't calculate them, so one may still be lower."]}, "run_times": {"this_property": ["r²SCAN DFPT Γ-point phonons, permittivity and Born charges with their ground state (11 atoms, 100 k-points, 120-point k-mesh for the field's response in a reduced basis): 90 s on 16 vCPUs (AMD EPYC)."]}}